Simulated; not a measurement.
{"formula": "SnB4O7", "space_group": "Pmn2_1", "property": "Mössbauer parameters", "of": {"nucleus": "119Sn"}, "method": {"name": "r²SCAN", "program": "dft", "known_error": "In our tests its isomer shifts missed 27 measured ones by 0.12 mm/s on average, and its splittings were typically a quarter off, and too large for tin(II)."}, "notes": ["The parameters are for atoms at rest. The splitting has the sign of eQVzz, for the excited nucleus's tabulated quadrupole moment Q of −132 mb (Stone, IAEA, INDC(NDS)-0833, 2021).", "The isomer shift is against CaSnO₃ or SnO₂, from the density at the nucleus by a straight line that is fitted to measured shifts. How well it ranks similar crystals hasn't been tested.", "Spin–orbit coupling is left out, which can move the gradients at and beside Sn. In our tests it moved some heavy elements' by next to nothing, and Bi's in Bi₂Se₃ by over half.", "The remaining notes are on the crystal's structure and ground state.", "The measured crystal that matches it was made under high pressure, and may be only metastable at normal pressure.", "The gap in r²SCAN is typically 20 to 30% too narrow, by our tests."], "values": {"sites": {"Sn": {"isomer_shift_mm_per_s": 4.25, "quadrupole_splitting_mm_per_s": 0.98, "Vzz_1e21_V_per_m2": -11.7, "asymmetry": 0.3, "Vzz_axis": "at 35° to its shortest bond (to O)"}}}, "structure": {"cell": {"a": 10.873, "b": 4.451, "c": 4.237}, "sites": [["Sn", "2a", 0, 0.1712, 0], ["B", "4b", 0.1226, 0.6721, 0.4445], ["B", "4b", 0.2489, 0.8239, 0.9137], ["O", "2a", 0, 0.7679, 0.3354], ["O", "4b", 0.1382, 0.7273, 0.7739], ["O", "4b", 0.143, 0.359, 0.364], ["O", "4b", 0.2189, 0.8713, 0.2679]], "relaxed_in": "r²SCAN", "starting_structure": "a measured one from the Crystallography Open Database"}, "ground_state": {"method": "r²SCAN", "program": "dft", "energy_above_hull_meV_per_atom": 0, "magnetic_order": "none"}, "notes_on_the_results": {"notes": ["By Löwdin's projections, Sn's valence shell holds 1.85 s and 1.06 p electrons, of which the p orbital along the axis of Vzz holds 0.44 electrons, and the two across it 0.31 each on average. These counts move charge from anions to cations, so they compare only between sites with like neighbours, and to about 0.03 electron. So small an imbalance says little about the gradient. In a few test crystals an s electron was worth about +3.6 mm/s of shift, and a p electron −0.4."]}, "run_times": {"this_property": ["r²SCAN single point with electric field gradients (24 atoms, 196 k-points): 14 s on 4 vCPUs (AMD EPYC).", "r²SCAN single point (24 atoms, 196 k-points): 18 s on 4 vCPUs (AMD EPYC).", "Together these used 2.1 vCPU-minutes."]}}